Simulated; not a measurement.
{"formula": "Cu3SbSe3", "space_group": "Pnma", "property": "relaxed structure and ground state", "method": {"name": "r²SCAN+D3", "program": "dft", "in_general": "The crystal is relaxed with density functional theory in a plane-wave PAW code, using r²SCAN+D3, with spin. That is r²SCAN, a meta-GGA functional, with the D3(BJ) correction for dispersion forces. DFT starts from a learned potential's guess (PET-MAD or PET-OMat) where that lies near the starting structure, and from the starting structure too where the guess goes far. A few collinear magnetic orders are tried wherever a moment survives, and the relaxation keeps the starting symmetry unless such an order lowers it. All this is at 0 K, for perfectly ordered crystals, without zero-point energy, spin–orbit coupling or a Hubbard U. D3 adds an attraction between pairs of atoms, whose strength goes by their elements and their numbers of neighbours. It is used with Becke–Johnson damping and without its three-body term. D4 has one, but its pair terms differ too, since they depend on charges and have other fitted numbers. In the binding between layers, chains or molecules, that difference outweighed the triples in about half of 38 crystals that we compared. For some elements the pairs' strength can change abruptly with the number of neighbours, which put steps of up to 75 meV per atom in the energies of their measured crystals as we scaled the cells. Such steps turned up with Cr, Mn, Fe, Co, Ni, Ge, Mo, Tc, Ru, Pd, In, Sn, W, Re, Tl and Pb, though seldom with some of them."}, "values": {"volume_Å3_per_atom": 20.19, "density_g_per_cm3": 6.45, "formation_energy_eV_per_atom": -0.16, "band_gap_eV": 0.7, "least_direct_gap_eV": 0.9, "magnetic_order": "none"}, "structure": {"cell": {"a": 7.961, "b": 10.552, "c": 6.731}, "sites": [["Cu", "4c", 0.205, 0.25, 0.0536], ["Cu", "8d", 0.1016, 0.0507, 0.2303], ["Sb", "4c", 0.2502, 0.25, 0.616], ["Se", "4c", 0.0063, 0.25, 0.3587], ["Se", "8d", 0.158, 0.0591, 0.8457]], "relaxed_in": "r²SCAN+D3", "starting_structure": "a measured one from the Crystallography Open Database", "before_relaxation": {"space_group": "Pnma", "cell": {"a": 7.986, "b": 10.614, "c": 6.837}, "sites": [["Cu", "4c", 0.1912, 0.25, 0.0691], ["Cu", "8d", 0.0913, 0.0427, 0.2554], ["Sb", "4c", 0.2511, 0.25, 0.6115], ["Se", "4c", 0.006, 0.25, 0.3643], ["Se", "8d", 0.1611, 0.0658, 0.8447]]}}, "measured": ["Measured at an unlisted temperature: a = 7.986 Å, b = 10.614 Å and c = 6.837 Å (Pfitzner, Zeitschrift für anorganische und allgemeine Chemie 621, 685, 1995; COD 1536567). The relaxed volume is 2.4% smaller. In the measured cell, the relaxed fractional coordinates put every atom within 0.21 Å of its measured place. One Sb atom's nearest Cu in the measured crystal lies at 3.16 Å, and in the relaxed one those two lie 2.97 Å apart. One Cu atom's 2 nearest Cu in the measured crystal lie at a mean of 2.66 Å, and in the relaxed one the same atoms lie at a mean of 2.55 Å. Either the calculation or the measurement may be at fault, since published coordinates are often much less sure than the cell."], "notes_on_the_results": {"notes": ["Relaxed Cu₃SbSe₃: space group Pnma, 28 atoms in the primitive cell, 20.19 Å³ per atom, 6.45 g/cm³", "Neighbours: Cu1 has 4 Se (1 at 2.47, 2 at 2.48 and 1 at 2.59 Å), 2 Cu at 2.55 Å and 1 Sb at 2.97 Å [CuSe₄ tetrahedron, angles 106 to 114°]. Cu2 has 4 Se at 2.37 to 2.63 Å and 1 Cu at 2.55 Å [CuSe₄, with angles of 87 to 125°]. Sb has 3 Se (1 at 2.60 and 2 at 2.64 Å) and 1 Cu at 2.97 Å [SbSe₃, with angles of 99 and 100°]. Se1 has 4 Cu (2 at 2.40, 1 at 2.47 and 1 at 2.59 Å) and 1 Sb at 2.60 Å. Se2 has 4 Cu at 2.37 to 2.63 Å and 1 Sb at 2.64 Å.", "DFT ends in this structure both from the starting structure and from a learned potential's guess.", "Formation energy: −0.160 eV per atom, from fcc Cu (space group Fm-3m), rhombohedral Sb (space group R-3m) and trigonal Se (space group P3_121).", "Magnetism: no moments survive from a start with parallel spins.", "Band gap (r²SCAN+D3): 0.70 eV, indirect, from Γ to the zone-boundary point k = (0, 0.5, 0.5). The least direct gap is 0.90 eV, at a point near k = (0.17, 0, 0). Here k is in the reciprocal axes of the conventional cell."]}, "run_times": {"this_calculation": ["The learned potential PET-MAD, first guess at the structure, which DFT may not use (28 atoms): 16 s on 4 vCPUs (AMD EPYC).", "r²SCAN+D3 single point, 5 runs (28 atoms): from 13 s (24 k-points, spin-polarised) to 22 s (96 k-points) on 16 vCPUs (AMD EPYC), summing to 92 s.", "r²SCAN+D3 relaxation, 2 runs (28 atoms, 8 steps): 24 s (36 k-points) and 32 s (24 k-points) on 16 vCPUs (AMD EPYC).", "r²SCAN+D3 single point with band energies, 6 runs (28 atoms, 54 k-points): from 12 s (bands at 4 k-points) to 47 s (bands at 7 k-points) on 16 vCPUs (AMD EPYC), summing to 2.4 min.", "s-dftd3, D3 dispersion energies at several volumes (28 atoms): 1 s on 4 vCPUs (Intel Xeon).", "Together these used 79 vCPU-minutes."]}}